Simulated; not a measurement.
{"formula": "Sr3CaO4", "space_group": "Cmmm", "property": "point defect", "of": {"defect": "Sr vacancy", "site": ["Sr", "2a", 0, 0, 0]}, "method": {"name": "HSE06 supercell at one k-point, with the atoms held where r²SCAN left them after a search in PBEsol, and corrected for its size", "program": "VASP 6.6.1, with our DFT code for the band gap and the permittivities, and pydefect 0.10.1 for the correction", "known_error": "This sort of defect wasn't checked systematically, but donors' levels deeper than 0.1 eV were 0.3 eV from measured ones on average, and anion vacancies' 0.5 eV; it binds localised holes less deeply than our study in r²SCAN, by up to 2 eV in the widest gaps."}, "notes": ["At a charge of 0 or above, the vacancy's holes can bond the anions around it in many ways. So further starting structures brought those anions together, or moved one towards the empty site. The most promising new structures, if any, were also relaxed in r²SCAN, and count where it finds them clearly lower. A still lower one isn't ruled out.", "The remaining notes are on the crystal's structure and ground state.", "The gap in r²SCAN is typically 20 to 30% too narrow, by our tests."], "caution": "Some of these results are doubtful; see the notes after them.", "structure": {"cell": {"a": 7.181, "b": 10.146, "c": 3.587}, "sites": [["Sr", "2a", 0, 0, 0], ["Sr", "4f", 0.25, 0.25, 0.5], ["Ca", "2b", 0.5, 0, 0], ["O", "4h", 0.2589, 0, 0.5], ["O", "4i", 0, 0.2551, 0]], "relaxed_in": "r²SCAN", "starting_structure": "a calculated one from the Alexandria database"}, "values": {"host_band_gap_eV": 4.81, "stable_charges": [0, -1, -2], "further_charges_may_be_stable": true, "transition_levels": [{"charges": "0/-1", "above_valence_band_eV": null, "below_conduction_band_eV": null}, {"charges": "-1/-2", "above_valence_band_eV": 0.68, "below_conduction_band_eV": 4.13}]}, "ground_state": {"method": "r²SCAN", "program": "our DFT code", "energy_above_hull_meV_per_atom": 27, "magnetic_order": "none"}, "notes_on_the_results": {"notes": ["Charges from +2 to −2 were calculated, in a supercell of 48 atoms whose images lie 9.5 Å apart. There, at one mean-value k-point, away from Γ, VASP relaxed 14 defect structures with PBEsol, and then, with r²SCAN, the best at each charge that the defect held. A relaxation stops, often at its first step in the second functional, once it is predicted to gain under 4 meV more in the first or 8 meV in the second, and that gain is counted. One that runs out of steps may have up to 50 meV left. The size correction (after Kumagai and Oba) uses a static permittivity of 17.9 to 18.6 by axis. Of two sites it is on the one that is lowest at a charge of −2, by 0.98 eV in PBEsol. Its other charges were started only there, and on another site its levels may differ.", "VASP then ran HSE06 on three of the defect's structures and on the perfect cell, with the atoms held. Those are the states that were stable in r²SCAN or might become so, and the hybrid hasn't tested any other charge. The valence-band top is the perfect cell's highest level, moved by r²SCAN's step from its k-point to the true top, and the gap of 4.8 eV is HSE06's by our DFT code.", "As the Fermi level rises through the gap, the defect's charge goes from 0 to −1, then −2. (0/−1) isn't settled: at a charge of 0, a further hole may well be held like the one before it, but this method can't show by how much. (−1/−2) lies 0.68 eV above the valence-band top and 4.13 eV below the conduction-band bottom. It isn't known whether the defect can turn positive.", "Counting from the valence-band top, the study from r²SCAN's energies, in the same gap, has (0/−1) not settled; (−1/−2) at 1.16 eV. That study's energy at a charge of −1 isn't plain r²SCAN's, whose self-interaction tends to spread a carrier. The trapped hole's energy is taken from its orbital, as calculated in the same structure without that carrier.", "At a charge of −2, its 6 nearest O (at first 2.58 Å away) move about 0.2 Å outwards. At a charge of −1, with one unpaired electron and 65% of the atoms' spin on one O, its 6 nearest O (at first 2.58 Å away) move about 0.2 Å outwards.", "With self-interaction taken out, the study in r²SCAN traps a hole 1.16 eV from the valence-band top, at a charge of −1. Methods can differ by half an eV or more on such a carrier, even on one structure.", "The study in r²SCAN has these doubts, which the hybrid hasn't tested. With the Fermi level at the valence-band top, Ca on Sr's site and a distant vacancy of Ca together cost 0.8 eV less, so there this vacancy may turn into such a pair.", "HSE06 often makes so wide a gap too narrow, by a few tenths of an eV or, in the widest, by over 2 eV, so levels may lie further from one edge or both than is given, and one just inside the true gap may be missed."]}, "run_times": {"this_property": ["Our DFT code, r²SCAN single point (8 atoms, 80 k-points): 5 s on 4 vCPUs (AMD EPYC).", "Our DFT code, HSE06 single point with band energies, 2 runs (8 atoms, 54 k-points, bands at 1 k-point): 17 to 18 s each on 16 vCPUs (AMD EPYC).", "Our DFT code, r²SCAN single point with band energies (8 atoms, 128 k-points, bands at 4 k-points): 6 s on 4 vCPUs (AMD EPYC).", "Our DFT code, r²SCAN DFPT Γ-point phonons, permittivity and Born charges with their ground state (8 atoms, 80 k-points, further k-points of its own for the field's response): 9 s on 16 vCPUs (AMD EPYC).", "pydefect, finite-size charge corrections, 22 runs: 1 to 5 s each on 4 vCPUs, summing to 57 s.", "Its runs, timed or not, include those on the perfect crystal, and the semilocal search for the defect's structures."]}}